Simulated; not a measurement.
{"series": "A free film of HfO2 with faces that come from the fluorite cube's {110}, 8 layers of cations thick, at its crystal's own lattice, with 3 × (H2O taken up) on each face of the cell", "what_changes": "the phase and its face", "about": "These values are gathered from the members' own records, and the series may have further members that aren't given here. A pair of members is compared in the methods that have both. The methods disagree on it if two put it in opposite orders, each by more than any stated margin, and it's otherwise too close to tell if one is within that margin. Signs are counted likewise. A percentage is null where the mean size is within the margin. Agreement between methods doesn't show that they're right.", "quantities": [{"quantity": "the mean surface energy of its two faces, against free H2O at 0 K, in J/m²", "methods_and_checks": ["Single points, in VASP unless another code is named, on r²SCAN+rVV10 structures that the learned potential PET-MAD searched, at 0 K with static nuclei. One-shot HSE06 is HSE06's energy and levels on r²SCAN+rVV10's orbitals, without self-consistency. r²SCAN+rVV10's adsorption energies of water, with no vibrations, against 10 heats measured on oxides' powders: 39% off on average (our mark is 25%), and 10 are too large in size; the changes between them are 59% off (mark 50%), and 26 of 33 go the right way. This missed our marks. r²SCAN+rVV10's adsorption energies of water and ammonia, with no vibrations, against 6 from thermal desorption off single faces of TiO2 and MgO: 24% off on average (our mark is 25%), and 5 are too large in size; the changes between them are 40% off (mark 50%), and 6 of 6 go the right way. This met our marks. r²SCAN+rVV10's surface energies with water, against 7 measured on powders: 62% off on average (our mark is 25%), and 0 are too large in size; the changes between them are 92% off (mark 50%), and 13 of 17 go the right way. This missed our marks. A search with twice the effort, from another seed, found a lower form, by over 0.02 J/m², in 3 of 34 films with an ending or moved ions that keep their phase. The largest gain was 0.09 J/m², or 8% of their mean surface energy. The records give the forms so found, but a film with no such start may have missed as much."], "members": [{"member": "cubic (Fm-3m), (110)", "note": "It has left its phase, as it was cut, and its middle fits the polar orthorhombic (Pca2₁) crystal. Some of its molecules are on no cation, and its levels depend on how those are turned, so they aren't compared."}, {"member": "monoclinic (P2₁/c), (-101)", "r²SCAN+rVV10": -0.272, "r²SCAN": -0.322, "PBEsol": -0.377, "LDA": -0.698, "one-shot HSE06": -0.207}, {"member": "monoclinic (P2₁/c), (011)", "r²SCAN+rVV10": -0.183, "r²SCAN": -0.234, "PBEsol": -0.263, "LDA": -0.547, "one-shot HSE06": -0.135}, {"member": "monoclinic (P2₁/c), (101)", "r²SCAN+rVV10": 0.076, "r²SCAN": -0.009, "PBEsol": -0.042, "LDA": -0.234, "one-shot HSE06": 0.043}, {"member": "monoclinic (P2₁/c), (110)", "r²SCAN+rVV10": -0.279, "r²SCAN": -0.325, "PBEsol": -0.374, "LDA": -0.666, "one-shot HSE06": -0.216}, {"member": "non-polar orthorhombic (Pbcn), (011)", "note": "The bare film that its change counts from lies on another cut of the crystal, so that change includes rearranging the film from one cut to the other.", "r²SCAN+rVV10": -0.173, "r²SCAN": -0.211, "PBEsol": -0.282, "LDA": -0.576, "one-shot HSE06": -0.101}, {"member": "non-polar orthorhombic (Pbcn), (101)", "note": "The bare film that its change counts from is only metastable, 0.13 J/m² over one that has left the phase, in r²SCAN+rVV10.", "r²SCAN+rVV10": -0.064, "r²SCAN": -0.119, "PBEsol": -0.168, "LDA": -0.408, "one-shot HSE06": -0.043}, {"member": "polar orthorhombic (Pca2₁), (011)", "note": "Its faces have over 11 μC/cm² of uncancelled charge. The bare film that its change counts from is only metastable, 0.36 J/m² over one that has left the phase, in r²SCAN+rVV10."}, {"member": "polar orthorhombic (Pca2₁), (101)", "note": "A film that we count as having left this phase is 0.35 J/m² lower in r²SCAN+rVV10. Its faces have over 11 μC/cm² of uncancelled charge. Any faces with which it leaves its phase are passed over, so its faces needn't be those that it has at other thicknesses. The bare film that its change counts from is only metastable, 0.27 J/m² over one that has left the phase, in r²SCAN+rVV10."}, {"member": "polar orthorhombic (Pca2₁), (110)", "r²SCAN+rVV10": -0.319, "r²SCAN": -0.374, "PBEsol": -0.425, "LDA": -0.741, "one-shot HSE06": -0.27}, {"member": "polar orthorhombic (Pmn2₁), (100)", "note": "The bare film that its change counts from is only metastable, 0.07 J/m² over one that has left the phase, in r²SCAN+rVV10.", "r²SCAN+rVV10": -0.048, "r²SCAN": -0.122, "PBEsol": -0.144, "LDA": -0.37, "one-shot HSE06": -0.036}, {"member": "tetragonal (P4₂/nmc), (100)", "note": "A film that we count as having left this phase is 0.14 J/m² lower in r²SCAN+rVV10. Any faces with which it leaves its phase are passed over, so its faces needn't be those that it has at other thicknesses. Some of its molecules are on no cation, and its levels depend on how those are turned, so they aren't compared.", "r²SCAN+rVV10": -0.168, "r²SCAN": -0.253, "PBEsol": -0.322, "LDA": -0.538, "one-shot HSE06": -0.187}, {"member": "tetragonal (P4₂/nmc), (112)", "note": "A film that we count as having left this phase is 0.47 J/m² lower in r²SCAN+rVV10. Any faces with which it leaves its phase are passed over, so its faces needn't be those that it has at other thicknesses. The bare film that its change counts from is only metastable, 0.30 J/m² over one that has left the phase, in r²SCAN+rVV10. Some of its molecules are on no cation, and its levels depend on how those are turned, so they aren't compared.", "r²SCAN+rVV10": -0.132, "r²SCAN": -0.237, "PBEsol": -0.229, "LDA": -0.404, "one-shot HSE06": -0.193}], "agreement": {"margin": 0.02, "all methods": {"on_each_member's_sign": {"agree": 9, "disagree": 1}, "on_each_pair's_order": {"agree": 34, "disagree": 4, "too_close_to_tell": 7}}, "r²SCAN against r²SCAN+rVV10": {"on_each_member's_sign": {"agree": 9, "disagree": 0, "too_close_to_tell": 1}, "on_each_pair's_order": {"agree": 37, "disagree": 1, "too_close_to_tell": 7}, "mean_difference": -0.0644, "mean_absolute_difference_as_percent_of_the_mean_size": 37.6, "mean_absolute_difference_in_changes_between_members_as_percent_of_their_mean_size": 17.6}, "PBEsol against r²SCAN+rVV10": {"on_each_member's_sign": {"agree": 9, "disagree": 1}, "on_each_pair's_order": {"agree": 40, "disagree": 0, "too_close_to_tell": 5}, "mean_difference": -0.106, "mean_absolute_difference_as_percent_of_the_mean_size": 62.1, "mean_absolute_difference_in_changes_between_members_as_percent_of_their_mean_size": 14.4}, "LDA against r²SCAN+rVV10": {"on_each_member's_sign": {"agree": 9, "disagree": 1}, "on_each_pair's_order": {"agree": 39, "disagree": 0, "too_close_to_tell": 6}, "mean_difference": -0.362, "mean_absolute_difference_as_percent_of_the_mean_size": 211.2, "mean_absolute_difference_in_changes_between_members_as_percent_of_their_mean_size": 42.5}, "one-shot HSE06 against r²SCAN+rVV10": {"on_each_member's_sign": {"agree": 10, "disagree": 0}, "on_each_pair's_order": {"agree": 35, "disagree": 2, "too_close_to_tell": 8}, "mean_difference": 0.0217, "mean_absolute_difference_as_percent_of_the_mean_size": 25.8, "mean_absolute_difference_in_changes_between_members_as_percent_of_their_mean_size": 38.2}}}, {"quantity": "the film's energy over the compound's usual crystal, against free H2O at 0 K, in meV per cation", "methods_and_checks": ["Single points, in VASP unless another code is named, on r²SCAN+rVV10 structures that the learned potential PET-MAD searched, at 0 K with static nuclei. One-shot HSE06 is HSE06's energy and levels on r²SCAN+rVV10's orbitals, without self-consistency. r²SCAN+rVV10's adsorption energies of water, with no vibrations, against 10 heats measured on oxides' powders: 39% off on average (our mark is 25%), and 10 are too large in size; the changes between them are 59% off (mark 50%), and 26 of 33 go the right way. This missed our marks. r²SCAN+rVV10's adsorption energies of water and ammonia, with no vibrations, against 6 from thermal desorption off single faces of TiO2 and MgO: 24% off on average (our mark is 25%), and 5 are too large in size; the changes between them are 40% off (mark 50%), and 6 of 6 go the right way. This met our marks. r²SCAN+rVV10's surface energies with water, against 7 measured on powders: 62% off on average (our mark is 25%), and 0 are too large in size; the changes between them are 92% off (mark 50%), and 13 of 17 go the right way. This missed our marks. A search with twice the effort, from another seed, found a lower form, by over 0.02 J/m², in 3 of 34 films with an ending or moved ions that keep their phase. The largest gain was 0.09 J/m², or 8% of their mean surface energy. The records give the forms so found, but a film with no such start may have missed as much."], "members": [{"member": "cubic (Fm-3m), (110)", "note": "It has left its phase, as it was cut, and its middle fits the polar orthorhombic (Pca2₁) crystal. Some of its molecules are on no cation, and its levels depend on how those are turned, so they aren't compared.", "r²SCAN+rVV10": -12.2, "r²SCAN": -10.9, "PBEsol": -27.9, "LDA": -129.6, "one-shot HSE06": 21.4}, {"member": "monoclinic (P2₁/c), (-101)", "r²SCAN+rVV10": -73.6, "r²SCAN": -87.1, "PBEsol": -102.0, "LDA": -188.8, "one-shot HSE06": -56.1}, {"member": "monoclinic (P2₁/c), (011)", "r²SCAN+rVV10": -53.2, "r²SCAN": -68.1, "PBEsol": -76.5, "LDA": -159.1, "one-shot HSE06": -39.1}, {"member": "monoclinic (P2₁/c), (101)", "r²SCAN+rVV10": 24.1, "r²SCAN": -3.0, "PBEsol": -13.5, "LDA": -74.5, "one-shot HSE06": 13.8}, {"member": "monoclinic (P2₁/c), (110)", "r²SCAN+rVV10": -82.4, "r²SCAN": -96.1, "PBEsol": -110.5, "LDA": -196.9, "one-shot HSE06": -63.8}, {"member": "non-polar orthorhombic (Pbcn), (011)", "note": "The bare film that its change counts from lies on another cut of the crystal, so that change includes rearranging the film from one cut to the other.", "r²SCAN+rVV10": 69.3, "r²SCAN": 30.3, "PBEsol": 49.7, "LDA": 14.9, "one-shot HSE06": 35.6}, {"member": "non-polar orthorhombic (Pbcn), (101)", "note": "The bare film that its change counts from is only metastable, 0.13 J/m² over one that has left the phase, in r²SCAN+rVV10.", "r²SCAN+rVV10": 100.0, "r²SCAN": 54.8, "PBEsol": 79.7, "LDA": 54.9, "one-shot HSE06": 51.6}, {"member": "polar orthorhombic (Pca2₁), (011)", "note": "Its faces have over 11 μC/cm² of uncancelled charge. The bare film that its change counts from is only metastable, 0.36 J/m² over one that has left the phase, in r²SCAN+rVV10.", "r²SCAN+rVV10": 67.9, "r²SCAN": 64.0, "PBEsol": 43.0, "LDA": -50.5, "one-shot HSE06": 97.6}, {"member": "polar orthorhombic (Pca2₁), (101)", "note": "A film that we count as having left this phase is 0.35 J/m² lower in r²SCAN+rVV10. Its faces have over 11 μC/cm² of uncancelled charge. Any faces with which it leaves its phase are passed over, so its faces needn't be those that it has at other thicknesses. The bare film that its change counts from is only metastable, 0.27 J/m² over one that has left the phase, in r²SCAN+rVV10.", "r²SCAN+rVV10": 73.2, "r²SCAN": 69.9, "PBEsol": 52.5, "LDA": -38.2, "one-shot HSE06": 104.4}, {"member": "polar orthorhombic (Pca2₁), (110)", "r²SCAN+rVV10": -46.1, "r²SCAN": -44.8, "PBEsol": -61.0, "LDA": -162.4, "one-shot HSE06": -4.9}, {"member": "polar orthorhombic (Pmn2₁), (100)", "note": "The bare film that its change counts from is only metastable, 0.07 J/m² over one that has left the phase, in r²SCAN+rVV10.", "r²SCAN+rVV10": 95.4, "r²SCAN": 88.0, "PBEsol": 71.4, "LDA": -11.2, "one-shot HSE06": 125.2}, {"member": "tetragonal (P4₂/nmc), (100)", "note": "A film that we count as having left this phase is 0.14 J/m² lower in r²SCAN+rVV10. Any faces with which it leaves its phase are passed over, so its faces needn't be those that it has at other thicknesses. Some of its molecules are on no cation, and its levels depend on how those are turned, so they aren't compared.", "r²SCAN+rVV10": 79.7, "r²SCAN": 75.0, "PBEsol": 42.4, "LDA": -39.8, "one-shot HSE06": 101.8}, {"member": "tetragonal (P4₂/nmc), (112)", "note": "A film that we count as having left this phase is 0.47 J/m² lower in r²SCAN+rVV10. Any faces with which it leaves its phase are passed over, so its faces needn't be those that it has at other thicknesses. The bare film that its change counts from is only metastable, 0.30 J/m² over one that has left the phase, in r²SCAN+rVV10. Some of its molecules are on no cation, and its levels depend on how those are turned, so they aren't compared.", "r²SCAN+rVV10": 90.2, "r²SCAN": 80.3, "PBEsol": 69.9, "LDA": -0.1, "one-shot HSE06": 100.7}], "agreement": {"margin": 3.0, "all methods": {"on_each_member's_sign": {"agree": 6, "disagree": 6, "too_close_to_tell": 1}, "on_each_pair's_order": {"agree": 61, "disagree": 15, "too_close_to_tell": 2}}, "r²SCAN against r²SCAN+rVV10": {"on_each_member's_sign": {"agree": 12, "disagree": 0, "too_close_to_tell": 1}, "on_each_pair's_order": {"agree": 72, "disagree": 5, "too_close_to_tell": 1}, "mean_difference": -13.8, "mean_absolute_difference_as_percent_of_the_mean_size": 21.4, "mean_absolute_difference_in_changes_between_members_as_percent_of_their_mean_size": 20.4}, "PBEsol against r²SCAN+rVV10": {"on_each_member's_sign": {"agree": 12, "disagree": 1}, "on_each_pair's_order": {"agree": 72, "disagree": 2, "too_close_to_tell": 4}, "mean_difference": -24.2, "mean_absolute_difference_as_percent_of_the_mean_size": 36.3, "mean_absolute_difference_in_changes_between_members_as_percent_of_their_mean_size": 10.2}, "LDA against r²SCAN+rVV10": {"on_each_member's_sign": {"agree": 7, "disagree": 5, "too_close_to_tell": 1}, "on_each_pair's_order": {"agree": 70, "disagree": 6, "too_close_to_tell": 2}, "mean_difference": -101.0, "mean_absolute_difference_as_percent_of_the_mean_size": 151.5, "mean_absolute_difference_in_changes_between_members_as_percent_of_their_mean_size": 30.7}, "one-shot HSE06 against r²SCAN+rVV10": {"on_each_member's_sign": {"agree": 12, "disagree": 1}, "on_each_pair's_order": {"agree": 68, "disagree": 7, "too_close_to_tell": 3}, "mean_difference": 12.0, "mean_absolute_difference_as_percent_of_the_mean_size": 39.3, "mean_absolute_difference_in_changes_between_members_as_percent_of_their_mean_size": 36.5}}}, {"quantity": "the film's gap, in eV", "methods_and_checks": ["Single points, in VASP unless another code is named, on r²SCAN+rVV10 structures that the learned potential PET-MAD searched, at 0 K with static nuclei. One-shot HSE06 is HSE06's energy and levels on r²SCAN+rVV10's orbitals, without self-consistency. The crystals' ionisation energies in HSE06, one-shot or self-consistent, against 9 from photoemission on oxides and GaN: 7% off on average (our mark is 10%), and 3 are too large in size; the changes between them are 71% off (mark 50%), and 24 of 27 go the right way. This missed our marks. A search with twice the effort, from another seed, found a lower form, by over 0.02 J/m², in 3 of 34 films with an ending or moved ions that keep their phase. The largest gain was 0.09 J/m², or 8% of their mean surface energy. The records give the forms so found, but a film with no such start may have missed as much. With hydrogen on the faces, the levels depend on which of several nearly tied arrangements is lowest. In 33 of our first 94 watered films with several forms, those within 0.1 eV of each other differed by over 0.5 eV in the vacuum's step, and by up to 1.9 eV, or 30% of an ionisation energy. One-shot gaps are wider than self-consistent ones by 10% in TiO2, 32% in CeO2, and within 5% of them in our other compounds that had both."], "members": [{"member": "cubic (Fm-3m), (110)", "note": "It has left its phase, as it was cut, and its middle fits the polar orthorhombic (Pca2₁) crystal. Some of its molecules are on no cation, and its levels depend on how those are turned, so they aren't compared."}, {"member": "monoclinic (P2₁/c), (-101)", "r²SCAN+rVV10": 4.7, "one-shot HSE06": 5.9}, {"member": "monoclinic (P2₁/c), (011)", "r²SCAN+rVV10": 4.72, "one-shot HSE06": 5.88}, {"member": "monoclinic (P2₁/c), (101)", "r²SCAN+rVV10": 4.87, "one-shot HSE06": 6.08}, {"member": "monoclinic (P2₁/c), (110)", "r²SCAN+rVV10": 4.75, "one-shot HSE06": 5.96}, {"member": "non-polar orthorhombic (Pbcn), (011)", "note": "The bare film that its change counts from lies on another cut of the crystal, so that change includes rearranging the film from one cut to the other.", "r²SCAN+rVV10": 5.36, "one-shot HSE06": 6.6}, {"member": "non-polar orthorhombic (Pbcn), (101)", "note": "The bare film that its change counts from is only metastable, 0.13 J/m² over one that has left the phase, in r²SCAN+rVV10.", "r²SCAN+rVV10": 5.28, "one-shot HSE06": 6.55}, {"member": "polar orthorhombic (Pca2₁), (011)", "note": "Its faces have over 11 μC/cm² of uncancelled charge. The bare film that its change counts from is only metastable, 0.36 J/m² over one that has left the phase, in r²SCAN+rVV10.", "r²SCAN+rVV10": 3.1, "one-shot HSE06": 4.39}, {"member": "polar orthorhombic (Pca2₁), (101)", "note": "A film that we count as having left this phase is 0.35 J/m² lower in r²SCAN+rVV10. Its faces have over 11 μC/cm² of uncancelled charge. Any faces with which it leaves its phase are passed over, so its faces needn't be those that it has at other thicknesses. The bare film that its change counts from is only metastable, 0.27 J/m² over one that has left the phase, in r²SCAN+rVV10.", "r²SCAN+rVV10": 3.2, "one-shot HSE06": 4.15}, {"member": "polar orthorhombic (Pca2₁), (110)", "r²SCAN+rVV10": 5.07, "one-shot HSE06": 5.89}, {"member": "polar orthorhombic (Pmn2₁), (100)", "note": "The bare film that its change counts from is only metastable, 0.07 J/m² over one that has left the phase, in r²SCAN+rVV10.", "r²SCAN+rVV10": 4.51, "one-shot HSE06": 5.73}, {"member": "tetragonal (P4₂/nmc), (100)", "note": "A film that we count as having left this phase is 0.14 J/m² lower in r²SCAN+rVV10. Any faces with which it leaves its phase are passed over, so its faces needn't be those that it has at other thicknesses. Some of its molecules are on no cation, and its levels depend on how those are turned, so they aren't compared."}, {"member": "tetragonal (P4₂/nmc), (112)", "note": "A film that we count as having left this phase is 0.47 J/m² lower in r²SCAN+rVV10. Any faces with which it leaves its phase are passed over, so its faces needn't be those that it has at other thicknesses. The bare film that its change counts from is only metastable, 0.30 J/m² over one that has left the phase, in r²SCAN+rVV10. Some of its molecules are on no cation, and its levels depend on how those are turned, so they aren't compared."}], "agreement": {"margin": 0.05, "one-shot HSE06 against r²SCAN+rVV10": {"on_each_member's_sign": {"agree": 10, "disagree": 0}, "on_each_pair's_order": {"agree": 36, "disagree": 3, "too_close_to_tell": 6}, "mean_difference": 1.16, "mean_absolute_difference_as_percent_of_the_mean_size": 25.4, "mean_absolute_difference_in_changes_between_members_as_percent_of_their_mean_size": 18.1}}}, {"quantity": "the crystal's ionisation energy through the film's faces, as their mean, in eV", "methods_and_checks": ["Single points, in VASP unless another code is named, on r²SCAN+rVV10 structures that the learned potential PET-MAD searched, at 0 K with static nuclei. One-shot HSE06 is HSE06's energy and levels on r²SCAN+rVV10's orbitals, without self-consistency. The crystals' ionisation energies in HSE06, one-shot or self-consistent, against 9 from photoemission on oxides and GaN: 7% off on average (our mark is 10%), and 3 are too large in size; the changes between them are 71% off (mark 50%), and 24 of 27 go the right way. This missed our marks. A search with twice the effort, from another seed, found a lower form, by over 0.02 J/m², in 3 of 34 films with an ending or moved ions that keep their phase. The largest gain was 0.09 J/m², or 8% of their mean surface energy. The records give the forms so found, but a film with no such start may have missed as much. With hydrogen on the faces, the levels depend on which of several nearly tied arrangements is lowest. In 33 of our first 94 watered films with several forms, those within 0.1 eV of each other differed by over 0.5 eV in the vacuum's step, and by up to 1.9 eV, or 30% of an ionisation energy. One-shot gaps are wider than self-consistent ones by 10% in TiO2, 32% in CeO2, and within 5% of them in our other compounds that had both."], "members": [{"member": "cubic (Fm-3m), (110)", "note": "It has left its phase, as it was cut, and its middle fits the polar orthorhombic (Pca2₁) crystal. Some of its molecules are on no cation, and its levels depend on how those are turned, so they aren't compared."}, {"member": "monoclinic (P2₁/c), (-101)", "r²SCAN+rVV10": 6.31, "one-shot HSE06": 7.05}, {"member": "monoclinic (P2₁/c), (011)", "r²SCAN+rVV10": 5.89, "one-shot HSE06": 6.63}, {"member": "monoclinic (P2₁/c), (101)", "r²SCAN+rVV10": 6.08, "one-shot HSE06": 6.81}, {"member": "monoclinic (P2₁/c), (110)", "r²SCAN+rVV10": 6.13, "one-shot HSE06": 6.86}, {"member": "non-polar orthorhombic (Pbcn), (011)", "note": "The bare film that its change counts from lies on another cut of the crystal, so that change includes rearranging the film from one cut to the other.", "r²SCAN+rVV10": 7.42, "one-shot HSE06": 8.16}, {"member": "non-polar orthorhombic (Pbcn), (101)", "note": "The bare film that its change counts from is only metastable, 0.13 J/m² over one that has left the phase, in r²SCAN+rVV10.", "r²SCAN+rVV10": 6.89, "one-shot HSE06": 7.62}, {"member": "polar orthorhombic (Pca2₁), (011)", "note": "Its faces have over 11 μC/cm² of uncancelled charge. The bare film that its change counts from is only metastable, 0.36 J/m² over one that has left the phase, in r²SCAN+rVV10."}, {"member": "polar orthorhombic (Pca2₁), (101)", "note": "A film that we count as having left this phase is 0.35 J/m² lower in r²SCAN+rVV10. Its faces have over 11 μC/cm² of uncancelled charge. Any faces with which it leaves its phase are passed over, so its faces needn't be those that it has at other thicknesses. The bare film that its change counts from is only metastable, 0.27 J/m² over one that has left the phase, in r²SCAN+rVV10."}, {"member": "polar orthorhombic (Pca2₁), (110)", "r²SCAN+rVV10": 5.8, "one-shot HSE06": 6.56}, {"member": "polar orthorhombic (Pmn2₁), (100)", "note": "The bare film that its change counts from is only metastable, 0.07 J/m² over one that has left the phase, in r²SCAN+rVV10.", "r²SCAN+rVV10": 5.98, "one-shot HSE06": 6.73}, {"member": "tetragonal (P4₂/nmc), (100)", "note": "A film that we count as having left this phase is 0.14 J/m² lower in r²SCAN+rVV10. Any faces with which it leaves its phase are passed over, so its faces needn't be those that it has at other thicknesses. Some of its molecules are on no cation, and its levels depend on how those are turned, so they aren't compared."}, {"member": "tetragonal (P4₂/nmc), (112)", "note": "A film that we count as having left this phase is 0.47 J/m² lower in r²SCAN+rVV10. Any faces with which it leaves its phase are passed over, so its faces needn't be those that it has at other thicknesses. The bare film that its change counts from is only metastable, 0.30 J/m² over one that has left the phase, in r²SCAN+rVV10. Some of its molecules are on no cation, and its levels depend on how those are turned, so they aren't compared."}], "agreement": {"margin": 0.05, "one-shot HSE06 against r²SCAN+rVV10": {"on_each_member's_sign": {"agree": 8, "disagree": 0}, "on_each_pair's_order": {"agree": 27, "disagree": 0, "too_close_to_tell": 1}, "mean_difference": 0.74, "mean_absolute_difference_as_percent_of_the_mean_size": 11.7, "mean_absolute_difference_in_changes_between_members_as_percent_of_their_mean_size": 2.0}}}, {"quantity": "the mean surface stress, in N/m", "methods_and_checks": ["Single points, in VASP unless another code is named, on r²SCAN+rVV10 structures that the learned potential PET-MAD searched, at 0 K with static nuclei. One-shot HSE06 is HSE06's energy and levels on r²SCAN+rVV10's orbitals, without self-consistency. It hasn't been checked against measurements. A search with twice the effort, from another seed, found a lower form, by over 0.02 J/m², in 3 of 34 films with an ending or moved ions that keep their phase. The largest gain was 0.09 J/m², or 8% of their mean surface energy. The records give the forms so found, but a film with no such start may have missed as much."], "members": [{"member": "cubic (Fm-3m), (110)", "note": "It has left its phase, as it was cut, and its middle fits the polar orthorhombic (Pca2₁) crystal. Some of its molecules are on no cation, and its levels depend on how those are turned, so they aren't compared."}, {"member": "monoclinic (P2₁/c), (-101)", "r²SCAN+rVV10": 0.38}, {"member": "monoclinic (P2₁/c), (011)", "r²SCAN+rVV10": 0.04}, {"member": "monoclinic (P2₁/c), (101)", "r²SCAN+rVV10": -0.15}, {"member": "monoclinic (P2₁/c), (110)", "r²SCAN+rVV10": 0.45}, {"member": "non-polar orthorhombic (Pbcn), (011)", "note": "The bare film that its change counts from lies on another cut of the crystal, so that change includes rearranging the film from one cut to the other.", "r²SCAN+rVV10": 0.53}, {"member": "non-polar orthorhombic (Pbcn), (101)", "note": "The bare film that its change counts from is only metastable, 0.13 J/m² over one that has left the phase, in r²SCAN+rVV10.", "r²SCAN+rVV10": -0.19}, {"member": "polar orthorhombic (Pca2₁), (011)", "note": "Its faces have over 11 μC/cm² of uncancelled charge. The bare film that its change counts from is only metastable, 0.36 J/m² over one that has left the phase, in r²SCAN+rVV10."}, {"member": "polar orthorhombic (Pca2₁), (101)", "note": "A film that we count as having left this phase is 0.35 J/m² lower in r²SCAN+rVV10. Its faces have over 11 μC/cm² of uncancelled charge. Any faces with which it leaves its phase are passed over, so its faces needn't be those that it has at other thicknesses. The bare film that its change counts from is only metastable, 0.27 J/m² over one that has left the phase, in r²SCAN+rVV10."}, {"member": "polar orthorhombic (Pca2₁), (110)", "r²SCAN+rVV10": -0.72}, {"member": "polar orthorhombic (Pmn2₁), (100)", "note": "The bare film that its change counts from is only metastable, 0.07 J/m² over one that has left the phase, in r²SCAN+rVV10.", "r²SCAN+rVV10": 1.02}, {"member": "tetragonal (P4₂/nmc), (100)", "note": "A film that we count as having left this phase is 0.14 J/m² lower in r²SCAN+rVV10. Any faces with which it leaves its phase are passed over, so its faces needn't be those that it has at other thicknesses. Some of its molecules are on no cation, and its levels depend on how those are turned, so they aren't compared.", "r²SCAN+rVV10": 1.16}, {"member": "tetragonal (P4₂/nmc), (112)", "note": "A film that we count as having left this phase is 0.47 J/m² lower in r²SCAN+rVV10. Any faces with which it leaves its phase are passed over, so its faces needn't be those that it has at other thicknesses. The bare film that its change counts from is only metastable, 0.30 J/m² over one that has left the phase, in r²SCAN+rVV10. Some of its molecules are on no cation, and its levels depend on how those are turned, so they aren't compared.", "r²SCAN+rVV10": -0.38}]}, {"quantity": "the energy of the change from the bare film, against free H2O at 0 K, in eV for each (H2O taken up)", "methods_and_checks": ["Single points, in VASP unless another code is named, on r²SCAN+rVV10 structures that the learned potential PET-MAD searched, at 0 K with static nuclei. One-shot HSE06 is HSE06's energy and levels on r²SCAN+rVV10's orbitals, without self-consistency. r²SCAN+rVV10's adsorption energies of water, with no vibrations, against 10 heats measured on oxides' powders: 39% off on average (our mark is 25%), and 10 are too large in size; the changes between them are 59% off (mark 50%), and 26 of 33 go the right way. This missed our marks. r²SCAN+rVV10's adsorption energies of water and ammonia, with no vibrations, against 6 from thermal desorption off single faces of TiO2 and MgO: 24% off on average (our mark is 25%), and 5 are too large in size; the changes between them are 40% off (mark 50%), and 6 of 6 go the right way. This met our marks. r²SCAN+rVV10's surface energies with water, against 7 measured on powders: 62% off on average (our mark is 25%), and 0 are too large in size; the changes between them are 92% off (mark 50%), and 13 of 17 go the right way. This missed our marks. A search with twice the effort, from another seed, found a lower form, by over 0.02 J/m², in 3 of 34 films with an ending or moved ions that keep their phase. The largest gain was 0.09 J/m², or 8% of their mean surface energy. The records give the forms so found, but a film with no such start may have missed as much."], "members": [{"member": "monoclinic (P2₁/c), (-101)", "r²SCAN+rVV10": -1.531, "r²SCAN": -1.398, "PBEsol": -1.351, "LDA": -1.74, "one-shot HSE06": -1.212}, {"member": "monoclinic (P2₁/c), (011)", "r²SCAN+rVV10": -1.68, "r²SCAN": -1.54, "PBEsol": -1.471, "LDA": -1.845, "one-shot HSE06": -1.356}, {"member": "monoclinic (P2₁/c), (101)", "r²SCAN+rVV10": -1.739, "r²SCAN": -1.595, "PBEsol": -1.533, "LDA": -1.906, "one-shot HSE06": -1.413}, {"member": "monoclinic (P2₁/c), (110)", "r²SCAN+rVV10": -1.717, "r²SCAN": -1.566, "PBEsol": -1.5, "LDA": -1.88, "one-shot HSE06": -1.364}, {"member": "non-polar orthorhombic (Pbcn), (011)", "note": "The bare film that its change counts from lies on another cut of the crystal, so that change includes rearranging the film from one cut to the other.", "r²SCAN+rVV10": -1.769, "r²SCAN": -1.629, "PBEsol": -1.56, "LDA": -1.935, "one-shot HSE06": -1.428}, {"member": "non-polar orthorhombic (Pbcn), (101)", "note": "The bare film that its change counts from is only metastable, 0.13 J/m² over one that has left the phase, in r²SCAN+rVV10.", "r²SCAN+rVV10": -1.695, "r²SCAN": -1.568, "PBEsol": -1.475, "LDA": -1.85, "one-shot HSE06": -1.429}, {"member": "polar orthorhombic (Pca2₁), (011)", "note": "Its faces have over 11 μC/cm² of uncancelled charge. The bare film that its change counts from is only metastable, 0.36 J/m² over one that has left the phase, in r²SCAN+rVV10.", "r²SCAN+rVV10": -1.604, "r²SCAN": -1.453, "PBEsol": -1.4, "LDA": -1.794, "one-shot HSE06": -1.269}, {"member": "polar orthorhombic (Pca2₁), (101)", "note": "A film that we count as having left this phase is 0.35 J/m² lower in r²SCAN+rVV10. Its faces have over 11 μC/cm² of uncancelled charge. Any faces with which it leaves its phase are passed over, so its faces needn't be those that it has at other thicknesses. The bare film that its change counts from is only metastable, 0.27 J/m² over one that has left the phase, in r²SCAN+rVV10.", "r²SCAN+rVV10": -1.718, "r²SCAN": -1.567, "PBEsol": -1.511, "LDA": -1.902, "one-shot HSE06": -1.376}, {"member": "polar orthorhombic (Pca2₁), (110)", "r²SCAN+rVV10": -1.816, "r²SCAN": -1.667, "PBEsol": -1.6, "LDA": -1.984, "one-shot HSE06": -1.474}, {"member": "polar orthorhombic (Pmn2₁), (100)", "note": "The bare film that its change counts from is only metastable, 0.07 J/m² over one that has left the phase, in r²SCAN+rVV10.", "r²SCAN+rVV10": -1.817, "r²SCAN": -1.675, "PBEsol": -1.6, "LDA": -1.967, "one-shot HSE06": -1.497}, {"member": "tetragonal (P4₂/nmc), (112)", "note": "A film that we count as having left this phase is 0.47 J/m² lower in r²SCAN+rVV10. Any faces with which it leaves its phase are passed over, so its faces needn't be those that it has at other thicknesses. The bare film that its change counts from is only metastable, 0.30 J/m² over one that has left the phase, in r²SCAN+rVV10. Some of its molecules are on no cation, and its levels depend on how those are turned, so they aren't compared.", "r²SCAN+rVV10": -1.679, "r²SCAN": -1.567, "PBEsol": -1.462, "LDA": -1.753, "one-shot HSE06": -1.427}], "agreement": {"margin": 0.03, "all methods": {"on_each_member's_sign": {"agree": 11, "disagree": 0}, "on_each_pair's_order": {"agree": 35, "disagree": 5, "too_close_to_tell": 15}}, "r²SCAN against r²SCAN+rVV10": {"on_each_member's_sign": {"agree": 11, "disagree": 0}, "on_each_pair's_order": {"agree": 39, "disagree": 0, "too_close_to_tell": 16}, "mean_difference": 0.14, "mean_absolute_difference_as_percent_of_the_mean_size": 8.2, "mean_absolute_difference_in_changes_between_members_as_percent_of_their_mean_size": 13.6}, "PBEsol against r²SCAN+rVV10": {"on_each_member's_sign": {"agree": 11, "disagree": 0}, "on_each_pair's_order": {"agree": 44, "disagree": 0, "too_close_to_tell": 11}, "mean_difference": 0.209, "mean_absolute_difference_as_percent_of_the_mean_size": 12.3, "mean_absolute_difference_in_changes_between_members_as_percent_of_their_mean_size": 11.6}, "LDA against r²SCAN+rVV10": {"on_each_member's_sign": {"agree": 11, "disagree": 0}, "on_each_pair's_order": {"agree": 43, "disagree": 1, "too_close_to_tell": 11}, "mean_difference": -0.163, "mean_absolute_difference_as_percent_of_the_mean_size": 9.5, "mean_absolute_difference_in_changes_between_members_as_percent_of_their_mean_size": 34.7}, "one-shot HSE06 against r²SCAN+rVV10": {"on_each_member's_sign": {"agree": 11, "disagree": 0}, "on_each_pair's_order": {"agree": 37, "disagree": 2, "too_close_to_tell": 16}, "mean_difference": 0.32, "mean_absolute_difference_as_percent_of_the_mean_size": 18.8, "mean_absolute_difference_in_changes_between_members_as_percent_of_their_mean_size": 34.6}}}, {"quantity": "the vacuum's level beside the polarisation's negative face, over that beside its positive one, in eV", "methods_and_checks": ["Single points, in VASP unless another code is named, on r²SCAN+rVV10 structures that the learned potential PET-MAD searched, at 0 K with static nuclei. One-shot HSE06 is HSE06's energy and levels on r²SCAN+rVV10's orbitals, without self-consistency. It hasn't been checked against measurements. A search with twice the effort, from another seed, found a lower form, by over 0.02 J/m², in 3 of 34 films with an ending or moved ions that keep their phase. The largest gain was 0.09 J/m², or 8% of their mean surface energy. The records give the forms so found, but a film with no such start may have missed as much. With hydrogen on the faces, the levels depend on which of several nearly tied arrangements is lowest. In 33 of our first 94 watered films with several forms, those within 0.1 eV of each other differed by over 0.5 eV in the vacuum's step, and by up to 1.9 eV, or 30% of an ionisation energy."], "members": [{"member": "polar orthorhombic (Pca2₁), (011)", "note": "Its faces have over 11 μC/cm² of uncancelled charge. The bare film that its change counts from is only metastable, 0.36 J/m² over one that has left the phase, in r²SCAN+rVV10.", "r²SCAN+rVV10": 2.5, "r²SCAN": 2.51, "PBEsol": 2.26, "LDA": 2.26}, {"member": "polar orthorhombic (Pca2₁), (101)", "note": "A film that we count as having left this phase is 0.35 J/m² lower in r²SCAN+rVV10. Its faces have over 11 μC/cm² of uncancelled charge. Any faces with which it leaves its phase are passed over, so its faces needn't be those that it has at other thicknesses. The bare film that its change counts from is only metastable, 0.27 J/m² over one that has left the phase, in r²SCAN+rVV10.", "r²SCAN+rVV10": 2.8, "r²SCAN": 2.81, "PBEsol": 2.59, "LDA": 2.6}], "agreement": {"margin": 0.05, "all methods": {"on_each_member's_sign": {"agree": 2, "disagree": 0}, "on_each_pair's_order": {"agree": 1, "disagree": 0}}, "r²SCAN against r²SCAN+rVV10": {"on_each_member's_sign": {"agree": 2, "disagree": 0}, "on_each_pair's_order": {"agree": 1, "disagree": 0}, "mean_difference": 0.01, "mean_absolute_difference_as_percent_of_the_mean_size": 0.4, "mean_absolute_difference_in_changes_between_members_as_percent_of_their_mean_size": 0.0}, "PBEsol against r²SCAN+rVV10": {"on_each_member's_sign": {"agree": 2, "disagree": 0}, "on_each_pair's_order": {"agree": 1, "disagree": 0}, "mean_difference": -0.225, "mean_absolute_difference_as_percent_of_the_mean_size": 8.5, "mean_absolute_difference_in_changes_between_members_as_percent_of_their_mean_size": 10.0}, "LDA against r²SCAN+rVV10": {"on_each_member's_sign": {"agree": 2, "disagree": 0}, "on_each_pair's_order": {"agree": 1, "disagree": 0}, "mean_difference": -0.22, "mean_absolute_difference_as_percent_of_the_mean_size": 8.3, "mean_absolute_difference_in_changes_between_members_as_percent_of_their_mean_size": 13.3}}}, {"quantity": "the polar shift in the film's middle, as a percentage of the crystal's", "methods_and_checks": ["Single points, in VASP unless another code is named, on r²SCAN+rVV10 structures that the learned potential PET-MAD searched, at 0 K with static nuclei. One-shot HSE06 is HSE06's energy and levels on r²SCAN+rVV10's orbitals, without self-consistency. It hasn't been checked against measurements. A search with twice the effort, from another seed, found a lower form, by over 0.02 J/m², in 3 of 34 films with an ending or moved ions that keep their phase. The largest gain was 0.09 J/m², or 8% of their mean surface energy. The records give the forms so found, but a film with no such start may have missed as much. With hydrogen on the faces, the levels depend on which of several nearly tied arrangements is lowest. In 33 of our first 94 watered films with several forms, those within 0.1 eV of each other differed by over 0.5 eV in the vacuum's step, and by up to 1.9 eV, or 30% of an ionisation energy."], "members": [{"member": "polar orthorhombic (Pca2₁), (011)", "note": "Its faces have over 11 μC/cm² of uncancelled charge. The bare film that its change counts from is only metastable, 0.36 J/m² over one that has left the phase, in r²SCAN+rVV10.", "r²SCAN+rVV10": 66.0}, {"member": "polar orthorhombic (Pca2₁), (101)", "note": "A film that we count as having left this phase is 0.35 J/m² lower in r²SCAN+rVV10. Its faces have over 11 μC/cm² of uncancelled charge. Any faces with which it leaves its phase are passed over, so its faces needn't be those that it has at other thicknesses. The bare film that its change counts from is only metastable, 0.27 J/m² over one that has left the phase, in r²SCAN+rVV10.", "r²SCAN+rVV10": 61.0}, {"member": "polar orthorhombic (Pca2₁), (110)", "r²SCAN+rVV10": 97.0}, {"member": "polar orthorhombic (Pmn2₁), (100)", "note": "The bare film that its change counts from is only metastable, 0.07 J/m² over one that has left the phase, in r²SCAN+rVV10.", "r²SCAN+rVV10": 99.0}]}]}